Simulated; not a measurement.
{"formula": "KGaI2", "space_group": "Cm", "property": "electric field gradients and quadrupole couplings", "method": {"name": "r²SCAN+rVV10", "program": "dft", "known_error": "In our tests on 74 crystals, 83 quadrupole couplings of various elements lay typically 10% from the measured ones, and within 25% four times in five, though small ones can be far off."}, "notes": ["The gradients are for atoms at rest. Vzz is the tensor's principal value of largest size. A coupling is the size of eQVzz/h, for the isotope's tabulated quadrupole moment Q (Stone, IAEA, INDC(NDS)-0833, 2021). A site's number counts its element's sites in the structure's order.", "Spin–orbit coupling is left out, which can move the gradients at and beside I. In our tests it moved some heavy elements' by next to nothing, and Bi's in Bi₂Se₃ by over half.", "The remaining notes are on the crystal's structure and ground state.", "The gap of a halide in r²SCAN+rVV10 is typically 25 to 35% too narrow, by our tests."], "values": {"sites": {"K": {"Vzz_1e21_V_per_m2": 0.3, "asymmetry": 0.64, "isotope": "39K", "quadrupole_coupling_size_MHz": 0.444, "highest_NQR_line_MHz": 0.237}, "Ga": {"Vzz_1e21_V_per_m2": -1.63, "asymmetry": 0.79, "isotope": "69Ga", "quadrupole_coupling_size_MHz": 6.75, "highest_NQR_line_MHz": 3.71}, "I1": {"Vzz_1e21_V_per_m2": -14.9, "asymmetry": 0.14, "Vzz_axis": "towards a neighbouring K", "isotope": "127I", "quadrupole_coupling_size_MHz": 248, "highest_NQR_line_MHz": 74.1}, "I2": {"Vzz_1e21_V_per_m2": 16.7, "asymmetry": 0.02, "Vzz_axis": "along c (towards a neighbouring Ga)", "isotope": "127I", "quadrupole_coupling_size_MHz": 278, "highest_NQR_line_MHz": 83.3}}}, "structure": {"cell": {"a": 6.786, "b": 6.767, "c": 6.822, "beta": 86.66}, "sites": [["K", "2a", 0, 0, 0], ["Ga", "2a", 0.5216, 0, 0.4959], ["I", "2a", 0.0532, 0, 0.4954], ["I", "2a", 0.5042, 0, 0.9453]], "relaxed_in": "r²SCAN+rVV10", "starting_structure": "a calculated one from the Alexandria database"}, "ground_state": {"method": "r²SCAN+rVV10", "program": "dft", "energy_above_hull_meV_per_atom": 109, "magnetic_order": "none"}, "notes_on_the_results": {"notes": ["By Löwdin's projections, I1's p orbital along the axis of Vzz holds 1.90 electrons, and the two across it 1.73 each on average; I2's p orbital along the axis of Vzz holds 1.71 electrons, and the two across it 1.91 each on average. These counts move charge from anions to cations, so they compare only between sites with like neighbours, and to about 0.03 electron. In our tests an imbalance of under 0.2 electron followed the gradient poorly."]}, "run_times": {"this_property": ["r²SCAN+rVV10 single point with electric field gradients (4 atoms, 256 k-points): 30 s on 4 vCPUs (Intel Xeon).", "r²SCAN+rVV10 single point (4 atoms, 256 k-points): 36 s on 4 vCPUs (Intel Xeon).", "Together these used 4.4 vCPU-minutes."]}}